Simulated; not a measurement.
{"capacitor": "A film of tetragonal (P4mm) BaTiO₃ (001), 17 cation planes thick, ending in BaO, at the polar bulk's lattice, between Pt(001) electrodes", "model": "It's a periodic stack at 0 K, which starts as one domain with abrupt, coherent interfaces, though the search may move their outermost anions. One slab of the electrode joins the film's top to the next image's bottom, which shorts the capacitor. The cell's area is 15.7 Å², each plane has 1 of the film's cations, and the electrodes are strained onto it. All but three planes at each face of the film move sideways as one, so in its middle the octahedra can't tilt, nor the film polarise in its plane. Each electrode is centred on the fourfold axis of a simple perovskite's cell, and the stack is held to whatever symmetry it has.", "method": "Plane-wave PAW DFT in VASP 6.6.1 at 520 eV, with 6 irreducible k-points, Gaussian smearing of 0.15 eV and no spin. For each face the learned potential PET-MAD proposed structures, from the registries that keep a simple perovskite's fourfold axis, at one orientation of the electrode. Where it found several low ones, they were ranked by three DFT steps each, in a film of 9 cation planes whose middle was held as in the bulk. The whole stack's atoms and its third cell vector were then relaxed in r²SCAN+rVV10, with PET-MAD proposing the steps. Every other method is a single point on that structure. A barrier is the distance from the Fermi level to the film's band edge, extrapolated to its outermost cations along the straight line of the electrostatic potential at its middle's atoms, whose slope is the field. In a polar (001) fluorite that line is fitted with a tail from each face, which falls to 31% a plane, so its field is the one that the middle would have without the faces' distortions. r²SCAN+rVV10's edges are those of a crystal that repeats the film's middle, on a Γ-centred mesh and without spin–orbit coupling. Each other method's edges are those, moved by its difference from r²SCAN+rVV10 in the bulk. r²SCAN+rVV10, PBEsol, LDA and RPBE, whose gaps are too small, are each self-consistent in the whole stack, as is TASK, whose gap is wider. The values with HSE06's edges keep r²SCAN+rVV10's potential and Fermi level in the stack. The polarisation is the Berry phase of the crystal that repeats the middle, and the displacement field adds the electrons' response to the film's field, by PBEsol's optical permittivity. A layer's offset is null where it lacks a fifth or more of the bulk's anions. A contact is a pair within 1.2 times the sum of its covalent radii, and isn't a bond where anions lie between two metals.", "known_errors": "These ideal interfaces miss our marks against measured ones, which are rough, oxidised and full of defects. Our 52 barriers with HSE06's edges are a mean of 0.6 eV (28%) off, counting three that we couldn't calculate as wholly wrong, and their changes between electrodes 0.47 eV (94%), with 71% of signs right. In GaN the Fermi level always came out too near the valence band, by up to 1.2 eV. In our own tests, HSE06 in the whole stack differed from its edges alone by a mean of 0.15 eV, and by up to 0.7 (25%). An electrode twice as thick moved two stacks' barriers by up to 0.07 eV (3%), and Quantum ESPRESSO matched VASP's PBEsol barriers to a mean of 0.01 eV (under 1%). The barriers' changes on switching also miss our mark. Eight are a mean of 0.7 eV (130%) from measured ones, which is worse than guessing no change. SrRuO₃'s screening length on BaTiO₃ is 2.1 and 3.4 times two measured ones. An electrode twice as thick moved two stacks' changes by 0.05 eV (14 and 10%). Faces of nearly the same energy can have very different barriers, and the search can miss a lower one. Between HfO₂, Hf₀.₅Zr₀.₅O₂ and ZrO₂ on one electrode, beyond the usual shift between those films, 30% of the barriers differed by over 0.25 eV (14% of their mean), and the worst by 2.5 eV, which can reverse the change on switching. So such a difference may come from the face that was found, and not from the film or electrode.", "numerical_checks": "The relaxation took 7 DFT points, and left a largest force of 0.024 eV/Å. A single point with spin ended with no moment over 0.05 µB. A finer k-mesh moves PBEsol's barriers by up to 0.039 eV (2.1% of its gap), and the voltage across the film from 0.403 to 0.441 V (by 9%).", "the_film's_bulk": {"lattice": "stress-free", "atoms_in_its_cell": 5, "that_cell's_r²SCAN+rVV10_edges_A": [3.965, 3.965, 4.061], "angles_deg": [90.0, 90.0, 90.0], "gaps_eV": {"r²SCAN+rVV10": 2.23, "PBEsol": 1.83, "LDA": 1.78, "RPBE": 1.91, "TASK": 2.62, "HSE06": 3.33}, "the_polar_phase's_r²SCAN+rVV10_polarisation_across_the_film_uC_per_cm2": 34.4, "its_PBEsol_optical_permittivity": 5.65}, "the_electrodes": {"crystal": "fcc Pt", "face": "Pt(001)", "r²SCAN+rVV10_bulk_a_b_c_A": [3.935, 3.935, 3.935], "principal_strains_to_fit_the_film_percent": [0.8, 0.8], "atomic_planes": 5, "atoms_in_its_first_plane": {"Pt": 2}}, "on_switching": {"about": "The downward state is the upward one inverted. Each electrode keeps one registry in both polarities, but its bonding can change. The effective screening length is ε₀ times the barrier's change over the displacement field's, and is negative where that bonding outweighs the imperfect screening.", "either_electrode": {"electron_barrier_with_the_polarisation_pointing_away_less_towards_it_eV": {"r²SCAN+rVV10": -0.45, "PBEsol": -0.4, "LDA": -0.36, "RPBE": -0.4, "TASK": -0.51, "the_methods_agree_in_sign": "yes", "PBEsol_on_a_finer_k-mesh": -0.44}, "r²SCAN+rVV10_effective_screening_length_A": -0.051}}, "polarised_upwards": {"outcome": "It stays polar, with 111% of the bulk's polarisation across its middle.", "between_the_outermost_cation_planes_A": 32.56, "barriers_at_the_bottom_and_top_eV": {"HSE06's edges on r²SCAN+rVV10's line-up": {"for_electrons": [0.99, 1.45], "for_holes": [2.35, 1.89]}, "r²SCAN+rVV10": {"for_electrons": [0.6, 1.06], "for_holes": [1.63, 1.18]}, "PBEsol": {"for_electrons": [0.47, 0.87], "for_holes": [1.37, 0.96]}, "LDA": {"for_electrons": [0.42, 0.78], "for_holes": [1.36, 1.01]}, "RPBE": {"for_electrons": [0.51, 0.9], "for_holes": [1.41, 1.01]}, "TASK": {"for_electrons": [0.76, 1.27], "for_holes": [1.87, 1.36]}, "PBEsol_on_a_finer_k-mesh": {"for_electrons": [0.47, 0.91], "for_holes": [1.37, 0.92]}}, "upward_field_in_the_film_MV_per_cm": {"r²SCAN+rVV10": 1.4, "PBEsol": 1.2, "LDA": 1.1, "RPBE": 1.2, "TASK": 1.6}, "r²SCAN+rVV10_in_the_middle": {"upward_polarisation_of_its_structure_at_no_field_uC_per_cm2": 38.3, "upward_displacement_field_uC_per_cm2": 39.0, "strain_across_the_film_percent": 0.4}, "r²SCAN+rVV10_cation_planes_from_the_bottom": {"height_A": [0.0, 2.01, 3.99, 6.1, 8.06, 10.17, 12.14, 14.25, 16.22, 18.33, 20.3, 22.41, 24.38, 26.48, 28.46, 30.59, 32.56], "cations'_offset_above_their_layer's_anions_A": [0.35, 0.13, 0.16, 0.16, 0.15, 0.16, 0.15, 0.16, 0.15, 0.16, 0.15, 0.16, 0.15, 0.16, 0.16, 0.15, 0.18], "that_offset_in_the_bulk_A": [0.13, 0.14, 0.13, 0.14, 0.13, 0.14, 0.13, 0.14, 0.13, 0.14, 0.13, 0.14, 0.13, 0.14, 0.13, 0.14, 0.13], "states_at_the_Fermi_level_per_eV_and_cation": [0.013, 0.024, 0.00031, 0.0016, 1.2e-05, 0.00012, 7.9e-07, 8.7e-06, 5.8e-08, 2.7e-06, 4.1e-08, 2.4e-05, 1.4e-06, 0.00038, 0.00013, 0.0064, 0.018], "cations'_mean_Bader_charge_e": [1.5, 2.27, 1.57, 2.28, 1.56, 2.28, 1.56, 2.28, 1.56, 2.28, 1.56, 2.28, 1.56, 2.28, 1.57, 2.27, 1.54]}, "r²SCAN+rVV10_interfaces": {"bottom": {"outermost_cations_to_the_electrode's_first_plane_A": 2.67, "that_plane's_buckling_A": 0.45, "outermost_non-metals'_heights_beyond_those_cations_A": {"O": [0.35]}, "contacts_from_the_film_to_the_electrode": [{"pair": "O–Pt", "per_nm2": 6.4, "shortest_and_mean_A": [2.09, 2.09]}, {"pair": "Ba–Pt", "per_nm2": 31.8, "shortest_and_mean_A": [2.89, 3.56]}], "Bader_charge_of_the_electrode's_nearer_half_e_per_nm2": 0.0, "outermost_non-metals'_mean_Bader_charges_e": {"O": -1.18}, "search": "PET-MAD relaxed 4 structures, and DFT tried 2. In J/m² over the chosen one, as the mean of both polarities, they had 0.00, 0.37 in r²SCAN+rVV10, roughly, and 0.00, 0.12 on PET-MAD."}, "top": {"outermost_cations_to_the_electrode's_first_plane_A": 3.14, "that_plane's_buckling_A": 0.03, "outermost_non-metals'_heights_beyond_those_cations_A": {"O": [-0.18]}, "contacts_from_the_film_to_the_electrode": [{"pair": "Ba–Pt", "per_nm2": 31.8, "shortest_and_mean_A": [3.16, 3.99]}], "Bader_charge_of_the_electrode's_nearer_half_e_per_nm2": -1.78, "outermost_non-metals'_mean_Bader_charges_e": {"O": -1.23}, "search": "PET-MAD relaxed 4 structures, and DFT tried 2. In J/m² over the chosen one, as the mean of both polarities, they had 0.00, 0.37 in r²SCAN+rVV10, roughly, and 0.00, 0.12 on PET-MAD."}}, "r²SCAN+rVV10_structure": {"formula": "Ba9O25Ti8Pt10", "cell_A": [[3.965, 0.0, 0.0], [0.0, 3.965, 0.0], [0.0, 0.0, 46.155]], "atoms_x_y_z_A": "Pt 1.98 0.00 -4.66; Pt 3.97 1.98 -4.66; Pt 3.97 0.00 -2.89; Pt 1.98 1.98 -2.45; O 1.98 1.98 -0.35; Ba 3.97 3.97 0.00; O 1.98 3.97 1.88; O 3.97 1.98 1.88; Ti 1.98 1.98 2.01; O 1.98 1.98 3.83; Ba 3.97 3.97 3.99; O 1.98 0.00 5.94; O 0.00 1.98 5.94; Ti 1.98 1.98 6.10; O 1.98 1.98 7.92; Ba 3.97 0.00 8.06; O 1.98 0.00 10.01; O 0.00 1.98 10.01; Ti 1.98 1.98 10.17; O 1.98 1.98 11.99; Ba 0.00 0.00 12.14; O 1.98 0.00 14.09; O 0.00 1.98 14.09; Ti 1.98 1.98 14.25; O 1.98 1.98 16.07; Ba 0.00 3.97 16.22; O 1.98 0.00 18.17; O 0.00 1.98 18.17; Ti 1.98 1.98 18.33; O 1.98 1.98 20.15; Ba 0.00 0.00 20.30; O 1.98 0.00 22.25; O 0.00 1.98 22.25; Ti 1.98 1.98 22.41; O 1.98 1.98 24.23; Ba 0.00 0.00 24.38; O 1.98 0.00 26.33; O 0.00 1.98 26.33; Ti 1.98 1.98 26.48; O 1.98 1.98 28.30; Ba 0.00 0.00 28.46; O 1.98 0.00 30.44; O 3.97 1.98 30.44; Ti 1.98 1.98 30.59; O 1.98 1.98 32.38; Ba 0.00 3.97 32.56; Pt 1.98 1.98 35.69; Pt 0.00 0.00 35.72; Pt 1.98 0.00 37.62; Pt 0.00 1.98 37.62; Pt 1.98 1.98 39.54; Pt 3.97 0.00 39.57"}}, "run_times": ["r²SCAN+rVV10 relaxation of the film's bulk crystal in VASP (5 atoms): 494 s on 32 vCPUs (AMD EPYC).", "r²SCAN+rVV10, PBEsol, LDA, RPBE, TASK band edges of the film's bulk crystal in VASP (5 atoms): 51 s on 32 vCPUs (AMD EPYC).", "HSE06 band edges of the film's bulk crystal in VASP (5 atoms): 881 s on 32 vCPUs (AMD EPYC).", "r²SCAN+rVV10 Berry phases and PBEsol optical permittivity of the film's bulk crystal in VASP (5 atoms): 1,003 s on 32 vCPUs (AMD EPYC).", "r²SCAN+rVV10 relaxation of an electrode's bulk crystal in VASP (4 atoms): 309 s on 16 vCPUs (AMD EPYC).", "search for an interface's structure with the learned potential PET-MAD, 2 runs (27 atoms): 28 to 29 s each on 8 vCPUs (AMD EPYC).", "first relaxation of a capacitor with the learned potential PET-MAD, 3 runs (32 to 52 atoms): 14 to 18 s each on 8 vCPUs (AMD EPYC).", "r²SCAN+rVV10 relaxation of a capacitor in VASP, with steps from PET-MAD, 3 runs (32 to 52 atoms): 360 to 2,505 s each on 32 vCPUs (AMD EPYC, Intel Xeon).", "r²SCAN+rVV10 single point of a capacitor in VASP, with Bader charges by critic2 (52 atoms): 282 s on 32 vCPUs (AMD EPYC).", "PBEsol, LDA, RPBE single points of a capacitor in VASP (52 atoms): 306 s on 32 vCPUs (AMD EPYC).", "PBEsol single point of a capacitor in VASP (52 atoms): 300 s on 32 vCPUs (Intel Xeon).", "r²SCAN+rVV10 single point of a capacitor with spin in VASP (52 atoms): 986 s on 32 vCPUs (AMD EPYC).", "TASK single point of a capacitor in VASP (52 atoms): 358 s on 32 vCPUs (AMD EPYC).", "r²SCAN+rVV10 band edges and Berry phase of a crystal that repeats the film's middle in VASP (5 atoms): 88 s on 32 vCPUs (Intel Xeon)."]}